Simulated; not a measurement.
{"formula": "Nb2P4O15", "space_group": "P2_1", "property": "effective masses", "method": {"name": "r²SCAN without spin–orbit coupling or phonons, as the bare bands' conductivity masses, averaged over each edge's carriers at 300 K", "program": "The DFT code and BoltzTraP2 26.3.1"}, "notes": ["A carrier's mass is the harmonic mean over directions.", "The distance to the next band is the least at one k-point, among the states within 0.1 eV of the edge.", "A density-of-states mass gives the effective density of states at 300 K, and can lie under the conductivity mass where a band isn't parabolic.", "Values are capped at 50 mₑ. A heavier mass is only rough, and the interpolation's noise can make it far too light.", "The remaining notes are on the crystal's structure and ground state.", "In a wide-gap oxide of Ti, V, Nb, Ta, Mo or W, the gap in r²SCAN is typically 0 to 15% below the measured edge of absorption, by our tests."], "caution": "Some of these results are doubtful; see the notes after them.", "structure": {"cell": {"a": 8.435, "b": 6.649, "c": 10.951, "beta": 105.79}, "sites": [["Nb", "2a", 0.1961, 0, 0.4017], ["Nb", "2a", 0.2158, 0.9766, 0.8975], ["P", "2a", 0.1732, 0.6731, 0.1432], ["P", "2a", 0.1901, 0.2971, 0.6577], ["P", "2a", 0.413, 0.6149, 0.6113], ["P", "2a", 0.4163, 0.3512, 0.1456], ["O", "2a", 0.0153, 0.5566, 0.094], ["O", "2a", 0.0355, 0.4152, 0.5983], ["O", "2a", 0.1606, 0.2149, 0.3159], ["O", "2a", 0.1707, 0.809, 0.7769], ["O", "2a", 0.1735, 0.809, 0.2534], ["O", "2a", 0.1993, 0.2271, 0.7909], ["O", "2a", 0.2193, 0.1273, 0.5739], ["O", "2a", 0.2218, 0.7826, 0.0376], ["O", "2a", 0.2815, 0.7108, 0.5113], ["O", "2a", 0.3089, 0.1986, 0.0661], ["O", "2a", 0.319, 0.5193, 0.1975], ["O", "2a", 0.3451, 0.4425, 0.6823], ["O", "2a", 0.4463, 0.0215, 0.4294], ["O", "2a", 0.464, 0.957, 0.9143], ["O", "2a", 0.4818, 0.7692, 0.7213]], "relaxed_in": "r²SCAN", "starting_structure": "a calculated one from the Materials Project"}, "values": {"electron_mass_mₑ": 7.5, "electron_masses_by_direction_mₑ": {"along c": 4.2, "along b": 7.6, "normal to the bc plane": 30}, "electron_density_of_states_mass_mₑ": 5.5, "effective_density_of_conduction_states_at_300_K_per_cm3": 3.3e+20, "conduction_bottom_at": "Γ", "distance_to_the_next_conduction_band_eV": 0.05, "hole_mass_mₑ": 30, "hole_masses_by_direction_mₑ": {"at 7° from a": 21, "along b": 27, "at 7° from the normal to the ab plane": "over 50"}, "hole_density_of_states_mass_mₑ": 14, "effective_density_of_valence_states_at_300_K_per_cm3": 1.3e+21, "valence_top_at": "Γ", "distance_to_the_next_valence_band_eV": 0.0}, "ground_state": {"method": "r²SCAN", "program": "dft", "energy_above_hull_meV_per_atom": 15, "magnetic_order": "none"}, "notes_on_the_results": {"notes": ["Holes, whose edge lies at Γ: 21.2 mₑ at 7° from a, 26.6 along b and 59 at 7° from the normal to the ab plane, with a harmonic mean of 29.5. Their density-of-states mass, with all bands and valleys, is 14.2 mₑ. At the edge's own wavevector, the next band lies 0.06 eV lower. Among the states within 0.1 eV of the edge, that vertical distance falls to zero.", "The remaining notes are on the crystal's structure and ground state.", "The crystal's relaxation began in space group P1 with 42 atoms in the primitive cell, and ended within 0.03 Å of the higher symmetry of space group P2_1."], "on_the_method": {"known_error": "We have no test on bands as narrow as its electrons' and holes', whose masses depend strongly on the functional, and whose real carriers often hop as small polarons."}}, "run_times": {"this_property": ["r²SCAN single point with band energies, 4 runs (42 atoms, 18 k-points): from 34 s (bands at 50 k-points) to 2.1 min (bands at 261 k-points) on 16 vCPUs (AMD EPYC), summing to 6.2 min.", "BoltzTraP2, band interpolation and Boltzmann transport (42 atoms, 16 bands, 287 irreducible k-points): 4 s on 4 vCPUs (Intel Xeon).", "Together these used 1.7 vCPU-hours."]}}